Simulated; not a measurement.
{"material": "Pm-3m HfRu(110) on P6₃/mmc C(0001)", "family": "joints between two conductors", "design": {"substrate": "C P6_3/mmc", "film": "HfRu", "fit": 1}, "method": "One abrupt interface between two stoichiometric slabs in vacuum, at 0 K, with the film strained to the substrate. Indices are on the axes of each space group's standard setting. Each crystal was relaxed beforehand in r²SCAN+rVV10 in VASP. The learned potential PET-MAD ranked its faces and endings, and with D3 chose the arrangement, and but for magnetic metals and some other magnets set the film's thinning and inner displacements and each slab's far face, which DFT holds as they are. r²SCAN+rVV10 in our DFT code (PAW, 480 eV, dipole correction) relaxed up to 6 Å on each side of the interface, and the same atoms of each slab alone, for up to three pairs of endings. The values are those of the pair with the highest work of separation less the cost of its two cuts, which is the potential's less what the bare slabs gain in DFT.", "check_against_measurements": {"summary": "The works were compared with published values for 30 pairs. The 6 pairs of solid elements, whose values rest on estimated surface energies, were 0.27 J/m² off (root mean square), but the 24 of a metal on a carbide, nitride or boride, mostly measured as liquid drops and then raised by 28% (the median by which the solid metals' calculated surface energies exceed their liquids' measured surface tensions), were 1.3 J/m² too high on average, and their differences hardly beat predicting none (1.15 against 1.26 J/m²). The work functions of 41 faces, nearly all of elements, were 0.31 eV off, and 0.11 eV too low on average. Works between other compounds, and the distance, are unchecked. About a fifth of the library was added after this comparison: most of its magnets, ordered alloys and semimetals, every crystal of over 24 atoms, and those with Pr, Nd or a noble gas.", "properties": {"work of separation": {"bar": "missed, with an error in a change of 1.18 J/m², against a bar of 0.45 and 1.44 for predicting no change", "least_change_taken_as_resolved": "1.45 J/m²"}, "contact potential": {"bar": "missed, with an error in a change of 0.41 eV, against a bar of 0.30 and 0.82 for predicting no change", "least_change_taken_as_resolved": "0.45 eV"}}}, "warnings": ["Nothing tests how far the two crystals would react in time, or whether this interface could be grown. Other faces, endings or oxygen contents can give very different values."], "caution": "Some of these results are doubtful; see the notes after them.", "substrate": {"formula": "C", "space_group": "P6_3/mmc", "lattice_lengths_A": [2.456, 2.456, 6.64], "face": "(0001)", "cells_in_the_ending": 1, "outer_planes_before_relaxing": "C₂, C₂ at 3.3 Å", "bare_work_function_eV": 4.32}, "film": {"formula": "HfRu", "space_group": "Pm-3m", "lattice_lengths_A": [3.219, 3.219, 3.219], "face": "(110)", "cells_in_the_ending": 1, "outer_planes_before_relaxing": "HfRu, HfRu at 2.3 Å", "on_the_relaxed_bare_face": "each element's outermost atom lies at a depth of 0.0 Å for Hf and 0.2 Å for Ru", "note": "The lattice lengths are the unstrained crystal's, and the bare levels the strained film's.", "bare_work_function_eV": 4.54}, "fit": "4 cells of HfRu(110) on 11 of C(0001), with [001] along [5-4-10], in 57.5 Å² and 136 atoms; the film is strained by +2.2% and −4.1% in the plane and +1.3% along its normal", "values": {"work_of_separation_J_per_m2": 0.87, "shortest_distance_across_A": 2.33, "contact_potential_eV": 0.22}, "standard_errors": {"contact_potential_eV": 0.06}, "definitions": {"work_of_separation_J_per_m2": "The energy to part the interface into two relaxed slabs, with the film still strained.", "shortest_distance_across_A": "The shortest distance between an atom of the substrate and one of the film.", "contact_potential_eV": "The film's work function less the substrate's, on the bare faces that join.", "standard_errors": "Rough allowances for tied endings, a field in a slab, charge in r²SCAN's bands or a semimetal's gap on the k-mesh. They aren't statistical, and leave out the method's own error."}, "search": ["the learned potential PET-MAD, with D3's dispersion, relaxed 32 placings, and has a work of separation of 0.60 J/m² for this one", "C ends, before relaxing and in one cell of its face, in C₂, C₂ at 3.3 Å", "HfRu ends, before relaxing and in one cell of its face, in HfRu, HfRu at 2.3 Å"], "other_endings": [], "bonding": "shortest distance across 2.33 Å (Ru–C, the film's atom first); contacts within 1.17 times their covalent radii and 0.7 Å of both atoms' shortest: Ru–C 8.7 per nm² at 2.33–2.53 Å, Hf–C 29.6 per nm² at 2.42–2.85 Å", "structure": {"cell_A": [[-1.228, 6.381, 0.0], [-8.596, -2.127, 0.0], [0.0, 0.0, 38.4]], "symbols": "C C C C C C C C C C C C C C C C C C C C C C C C C C C C C C C C C C C C C C C C C C C C C C C C C C C C C C C C C C C C C C C C C C C C C C C C C C C C C C C C C C C C C C C C Hf Ru Hf Ru Hf Ru Hf Ru Hf Ru Hf Ru Hf Ru Hf Ru Hf Ru Hf Ru Hf Ru Hf Ru Hf Ru Hf Ru Hf Ru Hf Ru Hf Ru Hf Ru Hf Ru Hf Ru Hf Ru Hf Ru Hf Ru Hf Ru", "substrate_atoms": 88, "positions_from_the_learned_potential_A": [[-7.39, -0.0, 6.95], [-7.39, 1.41, 6.95], [-7.37, -0.0, 10.45], [-6.15, 0.71, 10.45], [-7.35, -0.02, 13.93], [-7.35, 1.4, 13.92], [-7.35, -0.05, 17.24], [-6.12, 0.66, 17.18], [-8.62, 2.12, 6.95], [-8.62, 3.54, 6.95], [-8.6, 2.12, 10.45], [-7.37, 2.83, 10.45], [-8.58, 2.1, 13.94], [-8.58, 3.52, 13.94], [-8.56, 2.07, 17.37], [-7.34, 2.78, 17.23], [-4.93, -0.0, 6.95], [-4.93, 1.41, 6.95], [-4.92, -0.0, 10.45], [-3.69, 0.71, 10.45], [-4.89, -0.02, 13.92], [-4.89, 1.39, 13.92], [-4.89, -0.05, 17.17], [-3.66, 0.66, 17.23], [-6.16, 2.12, 6.95], [-6.16, 3.54, 6.95], [-6.15, 2.12, 10.45], [-4.92, 2.83, 10.45], [-6.12, 2.1, 13.91], [-6.12, 3.52, 13.92], [-6.12, 2.08, 17.16], [-4.89, 2.79, 17.22], [-7.39, 4.25, 6.95], [-6.16, -0.71, 6.95], [-7.37, 4.25, 10.45], [-6.15, 4.96, 10.45], [-7.35, 4.23, 13.92], [-6.12, -0.73, 13.92], [-7.34, 4.21, 17.22], [-6.12, 4.92, 17.16], [-2.48, -0.0, 6.95], [-2.48, 1.41, 6.95], [-2.46, -0.0, 10.45], [-1.23, 0.71, 10.45], [-2.44, -0.02, 13.94], [-2.44, 1.39, 13.95], [-2.44, -0.05, 17.33], [-1.21, 0.66, 17.54], [-3.7, 2.12, 6.95], [-3.7, 3.54, 6.95], [-3.69, 2.12, 10.45], [-2.46, 2.83, 10.45], [-3.67, 2.1, 13.93], [-3.67, 3.52, 13.94], [-3.66, 2.08, 17.26], [-2.45, 2.78, 17.48], [-4.93, 4.25, 6.95], [-3.7, -0.71, 6.95], [-4.92, 4.25, 10.45], [-3.69, 4.96, 10.45], [-4.89, 4.23, 13.92], [-3.67, -0.73, 13.92], [-4.89, 4.21, 17.23], [-3.67, 4.93, 17.35], [-0.02, -0.0, 6.95], [-8.62, -0.71, 6.95], [-1.23, 6.38, 10.45], [-7.37, -1.42, 10.45], [-9.81, 4.23, 13.95], [-8.58, -0.73, 13.95], [-9.79, 4.21, 17.47], [-7.35, -1.47, 17.27], [-1.25, 2.12, 6.95], [-1.25, 3.54, 6.95], [-1.23, 2.12, 10.45], [-8.6, 0.71, 10.45], [-1.21, 2.1, 13.95], [-1.21, 3.52, 13.95], [-1.21, 2.08, 17.56], [-8.57, 0.66, 17.37], [-2.48, 4.25, 6.95], [-2.48, 5.67, 6.95], [-2.46, 4.25, 10.45], [-1.23, 4.96, 10.45], [-2.44, 4.23, 13.95], [-2.44, 5.65, 13.95], [-2.45, 4.21, 17.64], [-1.19, 4.92, 17.65], [-1.64, 3.03, 31.45], [-4.09, 4.1, 31.21], [-3.78, 2.5, 29.11], [-1.94, 4.63, 29.05], [-1.64, 3.04, 26.75], [-4.09, 4.1, 26.75], [-3.78, 2.51, 24.45], [-1.94, 4.63, 24.45], [-1.63, 3.03, 22.11], [-4.07, 4.11, 22.12], [-3.8, 2.52, 19.75], [-1.94, 4.6, 19.94], [-5.93, 1.97, 31.45], [-8.39, 3.03, 31.21], [-8.08, 1.44, 29.11], [-6.24, 3.57, 29.05], [-5.94, 1.97, 26.75], [-8.39, 3.04, 26.75], [-8.09, 1.43, 24.45], [-6.24, 3.57, 24.46], [-5.93, 1.97, 22.15], [-8.41, 3.02, 22.13], [-8.05, 1.42, 19.75], [-6.24, 3.58, 20.11], [-1.02, -0.16, 31.45], [-3.48, 0.91, 31.21], [-3.17, -0.69, 29.11], [-1.33, 1.44, 29.05], [-1.02, -0.15, 26.75], [-3.48, 0.91, 26.75], [-3.16, -0.68, 24.45], [-1.33, 1.44, 24.44], [-1.03, -0.16, 22.1], [-3.46, 0.92, 22.11], [-3.2, -0.66, 19.69], [-1.32, 1.43, 19.95], [-5.32, -1.22, 31.45], [-7.78, -0.16, 31.21], [-7.47, -1.75, 29.11], [-5.63, 0.38, 29.05], [-5.32, -1.22, 26.75], [-7.78, -0.15, 26.75], [-7.48, -1.76, 24.45], [-5.63, 0.38, 24.45], [-5.31, -1.22, 22.15], [-7.79, -0.17, 22.13], [-7.46, -1.78, 19.79], [-5.63, 0.38, 20.08]], "relaxed_positions_A": [[-7.39, -0.0, 6.95], [-7.39, 1.41, 6.95], [-7.37, -0.0, 10.45], [-6.15, 0.71, 10.45], [-7.35, 0.07, 13.84], [-7.35, 1.48, 13.85], [-7.2, -0.15, 17.25], [-5.96, 0.56, 17.26], [-8.62, 2.12, 6.95], [-8.62, 3.54, 6.95], [-8.6, 2.12, 10.45], [-7.37, 2.83, 10.45], [-8.58, 2.19, 13.85], [-8.58, 3.61, 13.85], [-8.42, 1.97, 17.22], [-7.2, 2.67, 17.25], [-4.93, -0.0, 6.95], [-4.93, 1.41, 6.95], [-4.92, -0.0, 10.45], [-3.69, 0.71, 10.45], [-4.89, 0.07, 13.82], [-4.89, 1.48, 13.82], [-4.73, -0.16, 17.12], [-3.52, 0.56, 16.99], [-6.16, 2.12, 6.95], [-6.16, 3.54, 6.95], [-6.15, 2.12, 10.45], [-4.92, 2.83, 10.45], [-6.12, 2.19, 13.83], [-6.12, 3.61, 13.83], [-5.96, 1.98, 17.15], [-4.75, 2.69, 17.07], [-7.39, 4.25, 6.95], [-6.16, -0.71, 6.95], [-7.37, 4.25, 10.45], [-6.15, 4.96, 10.45], [-7.35, 4.32, 13.85], [-6.12, -0.64, 13.84], [-7.2, 4.1, 17.39], [-5.97, 4.82, 17.18], [-2.48, -0.0, 6.95], [-2.48, 1.41, 6.95], [-2.46, -0.0, 10.45], [-1.23, 0.71, 10.45], [-2.44, 0.06, 13.81], [-2.44, 1.48, 13.82], [-2.3, -0.14, 17.02], [-1.07, 0.57, 17.16], [-3.7, 2.12, 6.95], [-3.7, 3.54, 6.95], [-3.69, 2.12, 10.45], [-2.46, 2.83, 10.45], [-3.66, 2.19, 13.81], [-3.66, 3.61, 13.82], [-3.52, 1.98, 17.02], [-2.31, 2.68, 17.2], [-4.93, 4.25, 6.95], [-3.7, -0.71, 6.95], [-4.92, 4.25, 10.45], [-3.69, 4.96, 10.45], [-4.89, 4.32, 13.82], [-3.66, -0.65, 13.81], [-4.74, 4.11, 17.07], [-3.52, 4.83, 17.09], [-0.02, -0.0, 6.95], [-8.62, -0.71, 6.95], [-1.23, 6.38, 10.45], [-7.37, -1.42, 10.45], [-9.81, 4.32, 13.84], [-8.58, -0.64, 13.84], [-9.67, 4.12, 17.22], [-7.21, -1.57, 17.21], [-1.25, 2.12, 6.95], [-1.25, 3.54, 6.95], [-1.23, 2.12, 10.45], [-8.6, 0.71, 10.45], [-1.21, 2.19, 13.83], [-1.21, 3.61, 13.84], [-1.08, 1.98, 17.23], [-8.44, 0.56, 17.2], [-2.48, 4.25, 6.95], [-2.48, 5.67, 6.95], [-2.46, 4.25, 10.45], [-1.23, 4.96, 10.45], [-2.44, 4.32, 13.83], [-2.44, 5.73, 13.83], [-2.31, 4.11, 17.38], [-1.06, 4.82, 17.44], [-1.77, 3.11, 31.16], [-4.22, 4.17, 30.92], [-3.92, 2.57, 28.82], [-2.07, 4.7, 28.76], [-1.77, 3.11, 26.46], [-4.22, 4.17, 26.46], [-3.91, 2.58, 24.17], [-2.08, 4.7, 24.17], [-1.78, 3.09, 21.85], [-4.21, 4.16, 21.83], [-3.92, 2.56, 19.46], [-2.03, 4.61, 19.64], [-6.06, 2.04, 31.16], [-8.52, 3.11, 30.92], [-8.21, 1.51, 28.82], [-6.37, 3.64, 28.76], [-6.07, 2.04, 26.46], [-8.52, 3.11, 26.46], [-8.22, 1.51, 24.17], [-6.37, 3.65, 24.17], [-6.05, 2.07, 21.88], [-8.54, 3.11, 21.89], [-8.18, 1.52, 19.58], [-6.41, 3.71, 19.74], [-1.15, -0.08, 31.16], [-3.61, 0.98, 30.92], [-3.3, -0.62, 28.82], [-1.46, 1.51, 28.76], [-1.15, -0.08, 26.46], [-3.61, 0.98, 26.46], [-3.3, -0.61, 24.16], [-1.46, 1.51, 24.17], [-1.2, -0.11, 21.82], [-3.61, 0.98, 21.83], [-3.33, -0.63, 19.26], [-1.42, 1.51, 19.7], [-5.45, -1.15, 31.16], [-7.91, -0.08, 30.92], [-7.6, -1.68, 28.82], [-5.76, 0.45, 28.76], [-5.45, -1.15, 26.46], [-7.91, -0.08, 26.46], [-7.61, -1.68, 24.15], [-5.75, 0.45, 24.18], [-5.42, -1.12, 21.84], [-7.9, -0.08, 21.88], [-7.62, -1.67, 19.59], [-5.77, 0.51, 19.7]], "largest_force_eV_per_A": 0.225}, "notes_on_the_results": {"warnings": ["C has few states at its Fermi level, which its faces, strain or doping can therefore move, and it's calculated without spin–orbit coupling. On this k-mesh its slab shows a gap of 0.11 eV, within which that level is unsure, and the standard errors allow half of it."]}, "run_times": ["structure search with the learned potential PET-MAD and D3 (136 atoms): 947 s on 16 vCPUs (AMD EPYC).", "r²SCAN+rVV10 relaxation of a slab in our DFT code, 3 runs (48 to 136 atoms): 51 to 1,187 s each on 16 vCPUs (AMD EPYC).", "r²SCAN+rVV10 single point of a slab in our DFT code (136 atoms): 491 s on 60 vCPUs (Intel Xeon).", "r²SCAN+rVV10 single point of a slab in our DFT code, 2 runs (48 to 88 atoms): 116 to 183 s each on 16 vCPUs (AMD EPYC, Intel Xeon)."]}